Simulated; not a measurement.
{"formula": "Zn2In2O5", "space_group": "P6_3/mmc", "property": "Pockels effect", "method": {"name": "the symmetry of the structure as r²SCAN relaxed it, within 0.03 Å", "program": "dft", "known_error": "It is exact for that structure, but the relaxation can lose a weak distortion, and can't find one that the starting structure's symmetry forbids."}, "notes": ["The remaining notes are on the crystal's structure and ground state.", "The gap of an oxide of Zn, Cd, In or tetravalent Sn in r²SCAN is often half the real one."], "structure": {"cell": {"a": 3.43, "c": 22.791}, "sites": [["Zn", "4f", "1/3", "2/3", 0.6307], ["In", "2a", 0, 0, 0], ["In", "2c", "1/3", "2/3", 0.25], ["O", "2d", "1/3", "2/3", 0.75], ["O", "4f", "1/3", "2/3", 0.1544], ["O", "4f", "1/3", "2/3", 0.5449]], "relaxed_in": "r²SCAN", "starting_structure": "a calculated one from the Materials Project"}, "values": {"largest_r_pm_per_V": 0.0, "largest_n3r_pm_per_V": 0.0, "largest_n3r_over_the_permittivity_along_the_field_pm_per_V": 0.0}, "ground_state": {"method": "r²SCAN", "program": "dft", "energy_above_hull_meV_per_atom": 97, "magnetic_order": "none"}, "notes_on_the_results": {"notes": ["It is zero, since the crystal has an inversion centre.", "The remaining notes are on the crystal's structure and ground state.", "The crystal's relaxation began in space group P6_3mc with 18 atoms in the primitive cell, and ended within 0.03 Å of the higher symmetry of space group P6_3/mmc."]}}